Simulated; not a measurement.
{"formula": "InTeS", "space_group": "Cmcm", "property": "Seebeck coefficient against doping and temperature", "of": {"carriers": "holes"}, "method": {"name": "Boltzmann equation at a constant relaxation time, on r²SCAN's bands with spin–orbit coupling and without rVV10", "program": "The DFT code and BoltzTraP2 26.3.1", "known_error": "In our tests on six undoped semimetals at 300 K, it had the wrong sign in four, and missed the measured coefficients by 9 to 177 μV/K. In later tests with the DFT code on ScAs and WSi₂, whose bands overlap by over 1 eV, it had the right signs, and missed their small coefficients by up to 7 μV/K. Our only test on a doped crystal whose bands overlap by over 0.1 eV in r²SCAN was Cu₃SbSe₄, which is really a semiconductor, and there it missed measured coefficients by up to 340 μV/K."}, "notes": ["Each mass is that of one parabolic band with as many holes and the same conductivity or Seebeck coefficient. Those are of the holes alone, and count the undoped crystal's own among them.", "While one sign of carrier conducts, the coefficient depends on how the relaxation time changes with energy, and not on its length. The second set of values has scattering in proportion to the density of states, which in doped crystals missed measurements by more, nearly always falling short, and sometimes had the wrong sign. Among undoped semimetals it had the measured sign in CoSi, NbP, NbAs, TaAs and ScAs, but on r²SCAN's bands not in Fe₂VAl.", "Doping only moves the Fermi level in the static crystal's bands, which is crude at 10²¹ per cm³. Phonon drag and polarons are left out, and whether the crystal can be so doped or so heated isn't calculated."], "caution": "Some of these results are doubtful; see the notes after them.", "values": {"seebeck_coefficient_microvolt_per_K": null}, "structure": {"cell": {"a": 3.977, "b": 14.038, "c": 5.622}, "sites": [["In", "4c", 0, 0.1796, 0.25], ["Te", "4c", 0, 0.522, 0.25], ["S", "4c", 0, 0.7992, 0.25]], "relaxed_in": "r²SCAN+rVV10", "starting_structure": "a calculated one from the Alexandria database"}, "ground_state": {"method": "r²SCAN+rVV10", "program": "dft", "energy_above_hull_meV_per_atom": 84, "magnetic_order": "none"}, "notes_on_the_results": {"notes": ["The interpolation misses further points by about 17 meV, which is more than our check allows. So the figures are only a guide, and aren't counted as this crystal's values.", "The undoped crystal's own electrons and holes change the coefficient by 10 μV/K or more up to 10²¹ per cm³ at 300 K, up to 10²¹ at 600 K and up to 10²¹ at 900 K, and the second set's often at heavier doping and lower temperature too. Those values hang on the overlap, and on giving electrons and holes the same relaxation time. r²SCAN can close a real gap.", "The bands have an overlap of 0.80 eV, against an overlap of 0.91 eV without spin–orbit coupling. A narrow gap or an overlap can change much with the method, and these results with it.", "Within 0.3 eV of their top, the valence bands have maxima at a point near k = (0, 0.56, 0) (2 valleys), at a point near k = (0, 0, 0.08) (2 valleys, 0.10 eV lower), at a point near k = (0.39, 0.01, 0.5) (2 valleys, shared by 2 bands, 0.14 eV lower), at a point near k = (0.46, 0.37, 0.5) (4 valleys, 0.14 eV lower) and further off at other points. Here k is in the reciprocal axes of the conventional cell. Valleys with a barrier of under 15 meV between them count as one.", "BoltzTraP2 interpolated the bands from 800 k-points that symmetry leaves distinct, and misses further points in and around the overlap by about 17 meV.", "If the real crystal has a gap, even HSE06 may leave it too narrow or closed, since the structure was relaxed without one, which can move the bonds that set it.", "The undoped values hang on the overlap, and the coefficient above all on the assumption that electrons and holes have the same relaxation time.", "The values without an axis are for grains of all orientations side by side. It can conduct under 5% as well along b as it does at best, so the coefficient there is of little use, and a few carriers of the other sign can set it.", "The highest power factor is sought among the dopings of 10¹⁷ to 10²¹ per cm³ that give the coefficient the carriers' own sign, and leave the Fermi level within 0.5 eV of the overlap. At 300 K it is still rising at one of those limits. At 300, 600 and 900 K its coefficient is under 100 μV/K in size, so the carriers' own conduction of heat would leave a poor thermoelectric."]}, "run_times": {"this_property": ["r²SCAN single point, 2 runs (6 atoms): 6 s (72 k-points) and 14 s (560 k-points) on 4 vCPUs (AMD EPYC).", "r²SCAN single point with band energies (6 atoms, 320 k-points, bands at 235 k-points): 10 s on 16 vCPUs (AMD EPYC).", "r²SCAN+SOC single point with band energies, 4 runs (6 atoms, 360 k-points): from 18 s (bands at 51 k-points) to 28 s (bands at 254 k-points) on 16 vCPUs, summing to 91 s.", "BoltzTraP2, band interpolation and Boltzmann transport (6 atoms, 6 bands, 800 irreducible k-points): 26 s on 4 vCPUs (AMD EPYC).", "BoltzTraP2, band interpolation and search for valleys (6 atoms, 6 bands, 800 irreducible k-points): 22 s on 4 vCPUs (AMD EPYC).", "Together these used 31 vCPU-minutes."]}}